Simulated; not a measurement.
{"film": "amorphous In–Ga–Zn oxide (In:Ga:Zn = 1:3:2)", "defect": "one added H", "method": "Plane-wave PAW DFT in VASP 6.6.1, with the potentials In_d, Ga_d_GW, Zn, O and H, at 450 eV, in a periodic amorphous cell of about 72 metal atoms, made self-consistent at the one k-point (¼, ¼, ¼). Each run begins with a rough one in PBEsol, which in a charged cell gives a BRMIX warning, as it starts from neutral atoms. Every run is a single point at a structure that r²SCAN relaxed in our DFT code, in a cell that a learned potential had quenched. A defect's structure is a minimum from a search about one site. It needn't be the lowest there, nor its charge the stable one. The cell has one defect for about 100 O, and a uniform background cancels any charge. Its O are matched to the perfect film's by the least movement, which also names any vacant site, and a distance from the defect is from the nearest of that site and its H. r²SCAN and LAK are meta-GGAs, and HSE06 is a screened hybrid. A quadrupole coupling, as NMR sees it, is C_Q = eQV_zz/h, where V_zz is the largest principal value in size of the electric field gradient at the nucleus, with the atoms at rest and no spin. η is that tensor's asymmetry, from 0 to 1, and near 1 the sign of C_Q means little. Q is 2.85783 for ²H, −25.58 for ¹⁷O, 772 for ¹¹⁵In, 107 for ⁷¹Ga and 122 for ⁶⁷Zn, in mb (Pyykkö, Mol. Phys. 116, 1328, 2018), the last good to 8%. The cores are frozen, so their polarisation is left out. The atoms described are any H, any hydroxyl's O, the nearest metal to any H on metal and, where electrons are trapped, the nearby metal or pair of metals whose spheres gain most s electrons in r²SCAN. Beside an H, those must also match the metals that hold the electrons in our DFT code. If that leaves no O or no metal, the most changed one is added, which is that within 4 Å whose 1s level the defect moves most, up or down. In, Ga and Zn count as bonded to O within 2.65, 2.35 and 2.5 Å, and to H within 2.45, 2.2 and 2.25, and H to O within 1.3.", "film's_making": "The film is modelled by 8 cubic, periodic and stoichiometric cells of 168 atoms, with no surface and no hydrogen of their own. A learned potential cooled each from a melt, at 10 K/ps from 1,900 to 700 K, at no pressure. r²SCAN relaxed the cells to zero pressure, though a cube keeps a shear stress of about 1 GPa, and aged them: it put a vacancy (neutral, and +2) or a proton at each O, or a hydride beside each metal atom, relaxed, undid that and relaxed again, and kept any form that was over 0.04 eV lower with no O–O or metal–metal bond. A wider search can still find lower ones. A sputtered or ALD film isn't made so, and its structure may differ.", "known_errors": "Against PySCF's r²SCAN with all electrons in 11 small molecules, the gradients at In, Ga and Zn were on average 10 to 12% too small with the usual potentials, and 2 to 4% with semicore ones, which free the next s and p shells. With either they were about 4% too small at O, and 3% too large at H. In four cells of amorphous InGaZnO₄, semicore potentials raised In's by 10%, Ga's by 9% and Zn's by 4%. No value here is corrected for that. In five defects' cells with the usual potentials, a cutoff of 600 eV or four k-points moved an element's in r²SCAN by under 1% on average. No larger cell was tried, and no second code has repeated a film.", "lab_check": "Against seven measured couplings of Zn, Ga and O in crystalline oxides and hydroxides, r²SCAN's median miss was 20%, which misses our bar of 15%, LAK's 20% and HSE06's 18%. r²SCAN's were 20 to 26% too small at three Ga, 43% at the one Zn, and up to 17% too large at three O. With semicore potentials, which we tried afterwards, its median miss was 18%. We found none at In or H, or in a film.", "series": "Quadrupole couplings: added H atoms in amorphous In–Ga–Zn oxide (In:Ga:Zn = 1:3:2)", "cell": {"name": "cell 5, site 98", "atoms_with_no_defect": "In12 Ga36 Zn24 O96", "side_Å": 12.89, "film's_density_g/cm³": 5.48}, "charge": "−1", "hydrogen_is": "a hydroxyl", "atoms_within_4_Å_of_the_defect_or_described_below,_by_their_numbers_in_this_cell,_xyz_in_Å": "H 168: 0.00 0.00 0.00; O 151: -0.80 -0.38 -0.40; O 98: -0.34 2.07 0.62; Zn 62: -2.20 0.46 0.74; Zn 54: -0.47 -2.35 -0.62; O 155: 1.43 -2.11 -0.78; O 119: -1.34 -0.23 2.39; O 147: 2.21 0.73 -1.61; Zn 60: -0.14 1.45 2.43; In 5: 0.93 2.49 -1.03; Ga 47: -1.20 0.31 -2.65; Ga 21: 1.89 -0.97 -2.30; Ga 25: -0.47 -1.88 2.46; O 159: -0.51 1.99 -2.42; O 109: 0.19 -0.91 -3.08; O 142: 1.38 -1.75 2.33; O 153: 1.73 1.04 2.64; O 88: -0.86 -3.12 1.15; Ga 41: 2.26 -2.50 0.80; O 115: -2.93 2.24 0.86; In 7: -3.21 -1.03 -1.78; Ga 20: -1.51 3.52 0.44; O 138: -1.48 -3.02 -2.04", "about_this_form": ["Its H is bonded as at charge +1, and metals nearby trap the two further electrons. Except in Ga-rich films with no In, such forms nearly always lie over their site's form at +1 in HSE06, even with the Fermi level at the conduction edge."], "nuclei": [{"nucleus": "²H of atom 168", "is": "a hydroxyl's H", "neighbours_(and_how_many_O_each_metal_has)": "nearest O at 0.969 and 2.18 Å; its O has Zn at 1.99 Å (5 O), Zn at 2.01 Å (4 O)", "C_Q_MHz": {"r²SCAN": 0.294, "LAK": 0.293, "HSE06": 0.296}, "η": {"r²SCAN": 0.01, "LAK": 0.01, "HSE06": 0.01}}, {"nucleus": "¹⁷O of atom 151", "is": "a hydroxyl's O", "neighbours_(and_how_many_O_each_metal_has)": "Zn at 1.99 Å (5 O), Zn at 2.01 Å (4 O); H at 0.969 Å", "from_the_defect_Å": 0.97, "in_the_perfect_film": "Ga at 1.88 Å (4 O), Zn at 1.96 Å (5 O), In at 2.07 Å (5 O), Zn at 2.18 Å (4 O)", "moved_from_there_Å": 1.05, "in_the_perfect_film_in_r²SCAN": {"C_Q_MHz": 2.44, "η": 0.8}, "C_Q_MHz": {"r²SCAN": -6.49, "LAK": -6.83, "HSE06": -6.48}, "η": {"r²SCAN": 0.3, "LAK": 0.26, "HSE06": 0.32}}, {"nucleus": "¹¹⁵In of atom 7", "is": "a metal with a share of the trapped electrons", "neighbours": "O at 2.08, 2.15, 2.24 and 2.64 Å; nearest metal Ga at 2.57 Å", "from_the_defect_Å": 3.81, "in_the_perfect_film": "O at 2.05, 2.07, 2.09, 2.12 and 2.25 Å; nearest metal Zn at 3.00 Å", "moved_from_there_Å": 0.42, "s_electrons_gained_in_r²SCAN": 0.18, "in_the_perfect_film_in_r²SCAN": {"C_Q_MHz": -251, "η": 0.94}, "C_Q_MHz": {"r²SCAN": -465, "LAK": -474, "HSE06": -492}, "η": {"r²SCAN": 0.32, "LAK": 0.3, "HSE06": 0.3}}, {"nucleus": "⁷¹Ga of atom 47", "is": "a metal with a share of the trapped electrons", "neighbours": "O at 1.83, 1.90 and 1.99 Å; nearest metal In at 2.57 Å", "from_the_defect_Å": 2.92, "in_the_perfect_film": "O at 1.80, 1.84, 1.85 and 1.88 Å; nearest metal In at 3.01 Å", "moved_from_there_Å": 0.33, "s_electrons_gained_in_r²SCAN": 0.05, "in_the_perfect_film_in_r²SCAN": {"C_Q_MHz": -17.3, "η": 0.38}, "C_Q_MHz": {"r²SCAN": -23.3, "LAK": -24.4, "HSE06": -23.9}, "η": {"r²SCAN": 1.0, "LAK": 0.97, "HSE06": 0.99}}], "other_atoms_within_4_Å": {"columns": "the atom (and its neighbours), its distance from the defect in Å, C_Q in MHz in the perfect film in r²SCAN, the same here in r²SCAN, LAK and HSE06, and η here in r²SCAN", "rows": ["O 98 (InGaZn2) 2.18 3.01 4.78 4.57 4.92 0.16", "Zn 62 (5 O) 2.36 19.9 -21.5 -21.7 -22.1 0.27", "Zn 54 (4 O) 2.47 27.6 -17.5 -17.8 -18.2 0.76", "O 155 (Ga2Zn) 2.67 5.16 5.21 4.86 5.38 0.88", "O 119 (InGaZn2) 2.75 -2.80 -2.67 -2.54 -2.77 0.64", "O 147 (In2Ga) 2.83 4.50 4.43 4.05 4.72 0.55", "Zn 60 (4 O) 2.84 -12.8 13.1 13.2 13.5 0.73", "In 5 (5 O) 2.85 -324 -280 -279 -294 0.81", "Ga 21 (5 O) 3.13 -14.3 -14.6 -14.9 -15.2 0.99", "Ga 25 (4 O) 3.13 -10.5 -12.4 -12.3 -13.0 0.26", "O 159 (In2Ga) 3.17 4.29 4.24 3.89 4.53 0.54", "O 109 (InGa2) 3.22 6.03 6.20 5.89 6.39 0.49", "O 142 (Ga3) 3.23 5.74 5.77 5.38 5.98 0.08", "O 153 (GaZn2) 3.32 3.77 3.65 3.39 3.79 0.72", "O 88 (Ga2Zn) 3.44 5.29 5.11 4.72 5.33 0.83", "Ga 41 (4 O) 3.47 -19.8 -20.1 -20.1 -20.9 0.61", "O 115 (Ga2Zn) 3.79 4.14 4.51 4.27 4.62 0.44", "Ga 20 (5 O) 3.86 9.0 -12.8 -12.9 -13.4 0.54", "O 138 (In3Zn) 3.94 1.30 3.06 2.82 3.32 0.30"]}, "run_times": ["r²SCAN ground state, with core levels and field gradients, in VASP, 2 runs (168 to 169 atoms): 504 to 541 s each on 16 vCPUs (Intel Xeon).", "LAK ground state, with core levels and field gradients, in VASP (169 atoms): 852 s on 16 vCPUs (Intel Xeon).", "HSE06 ground state, with core levels and field gradients, in VASP (169 atoms): 2,894 s on 16 vCPUs (AMD EPYC)."]}